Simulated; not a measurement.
{"material": "PdSb on 3C-SiC(001)", "family": "contacts to silicon carbide", "design": {"semiconductor": "3C-SiC", "face": "(001)", "contact": "PdSb"}, "name": "PdSb on 3C-SiC(001)", "semiconductor": "3C-SiC", "semiconductor_face": "(001)", "contact": "PdSb", "contact_structure": "relaxed from COD 1538673", "contact_space_group": "P6_3/mmc", "spin": "none, so any magnetic order is left out", "terminating_element": null, "segregated_element": null, "method": "Periodic cells of alternating semiconductor and contact, each with two interfaces and its own orientation of the contact, which takes the strain. The learned potential PET-MAD chose each cell's endings and arrangement. Our DFT code then relaxed all but the semiconductor's middle in r²SCAN (PAW, 480 eV). A barrier joins r²SCAN's Fermi level to the bulk's HSE06 band edges through the electrostatic potential in that middle, with spin–orbit coupling in the valence edge. It and the interface energy are means of the cell's two interfaces. The interface energy is against the bulk semiconductor and the strained contact, whose strain energy is the learned potential's, at the chemical potentials given, which are in the middle of any range that is left free, and against the pure element for any added atoms. That with no reservoir has each cell at the potentials that favour it least, of those that the two crystals allow. A relaxation has settled once its forces are under 0.12 eV/Å and the next step promises under 0.03 eV, or once they are under 0.35 eV/Å and two steps have gained under 0.03 eV.", "check_against_measurements": {"summary": "This method failed its comparison with measurements on such contacts. Against 8 published barriers of cleanly laid or reacted contacts on bare 6H-SiC, it was 0.39 eV off (root mean square), and 0.18 eV too high on average. Seven more, on oxygen-covered 3C-SiC, were 0.71 eV too low. Over all 15, the difference between two contacts was 0.51 eV off, which is worse than the 0.41 eV of predicting none, and had the right sign in only 12 of 23 pairs that differ by 0.2 eV or more. Most compounds, and interface energies, are unchecked. The calculated gaps are 0.11 to 0.14 eV under the measured ones in Hara's thesis (Kyoto University). So these values are this method's, and aren't known to be a real contact's.", "properties": {}}, "notes": ["with one cell, the barrier is that of the arrangement found, and another search could give a different one", "every interface is clean and at 0 K; the search lets the outer 3 to 4 Å of each crystal mix, which for a reactive metal can take up most or all of the contact, as that may be only 11 Å thick", "the search is short and can miss the lowest arrangement, and the barriers have no image lowering or band bending", "the k-mesh is shifted to leave out the zone's centre, so states at a band's very edge aren't sampled; a negative barrier means that the Fermi level lies in the band, and its size is rough", "VASP supplied the band edges' small steps from the k-mesh to the true extrema, and the spin–orbit shift"], "electron_barrier_eV": 0.58, "hole_barrier_eV": 1.64, "hse06_band_gap_eV": 2.22, "interface_energy_J_per_m2": 1.48, "interface_energy_with_no_reservoir_J_per_m2": 1.84, "values_are": "means over the cells", "cells_without_a_result": 0, "barrier_standard_error_eV": 0.27, "barrier_standard_error_is": "from the 0.27 eV by which such a contact's cells usually scatter", "chemical_potentials_against_the_elements_eV": {"Si": -0.36, "C": -0.36, "Pd": -0.44, "Sb": -0.44}, "cells": [{"contact_face": "(10-11)", "contact_strains_percent": [6.0, -2.1], "area_angstrom2": 56.9, "formula": "C54Pd18Sb17Si60", "electron_barrier_eV": 0.58, "hole_barrier_eV": 1.64, "interface_energy_J_per_m2": 1.48, "rough_electron_barriers_at_the_semiconductors_upper_and_lower_faces_from_the_field_in_its_middle_eV": [0.52, 0.64], "k_mesh": [4, 4, 1], "largest_force_eV_per_angstrom": 0.09, "relaxation_settled": true, "thickest_mixed_layer_angstrom": 0.0, "contact_atoms": 35, "contact_atoms_over_3.6_angstrom_from_the_semiconductors": 24, "structure_from_the_learned_potential": {"lattice_angstrom": [[3.079, 6.157, 0.0], [-6.157, 6.157, 0.0], [-0.653, 4.085, 34.766]], "species": ["Sb", "Pd", "Pd", "Sb", "Pd", "Pd", "Sb", "Pd", "Pd", "Si", "Si", "Si", "Si", "Si", "Si", "C", "C", "C", "C", "C", "C", "Si", "Si", "Si", "Si", "Si", "Si", "C", "C", "C", "C", "C", "C", "Si", "Si", "Si", "Si", "Si", "Si", "C", "C", "C", "C", "C", "C", "Si", "Si", "Si", "Si", "Si", "Si", "C", "C", "C", "C", "C", "C", "Si", "Si", "Si", "Si", "Si", "Si", "C", "C", "C", "C", "C", "C", "Si", "Si", "Si", "Si", "Si", "Si", "C", "C", "C", "C", "C", "C", "Si", "Si", "Si", "Si", "Si", "Si", "C", "C", "C", "C", "C", "C", "Si", "Si", "Si", "Si", "Si", "Si", "C", "C", "C", "C", "C", "C", "Si", "Si", "Si", "Si", "Si", "Si", "C", "C", "C", "C", "C", "C", "Si", "Si", "Si", "Si", "Si", "Si", "Sb", "Pd", "Pd", "Sb", "Sb", "Sb", "Pd", "Pd", "Sb", "Sb", "Pd", "Pd", "Sb", "Sb", "Pd", "Pd", "Sb", "Sb", "Pd", "Pd", "Sb", "Sb", "Pd", "Pd", "Sb", "Sb"], "cartesian_positions_angstrom": [[1.608, 6.302, -13.941], [-4.716, 6.093, -14.209], [-1.56, 3.124, -14.218], [-1.334, 9.261, -13.82], [-3.045, 4.799, -12.173], [-2.978, 7.714, -12.183], [-0.115, 4.34, -12.24], [-2.975, 10.835, -12.139], [-0.076, 1.582, -12.127], [-4.582, 7.694, -10.42], [-1.333, 7.704, -10.414], [1.3, 7.698, -10.409], [-4.556, 4.634, -10.339], [1.73, 4.61, -10.317], [-1.771, 4.637, -10.236], [-4.603, 9.224, -9.276], [1.521, 6.157, -9.279], [-1.522, 9.235, -9.269], [-4.615, 6.186, -9.263], [-1.532, 6.184, -9.247], [-1.566, 3.068, -9.255], [-0.002, 3.075, -8.196], [-0.002, 0.018, -8.185], [-3.061, 9.232, -8.179], [0.001, 6.146, -8.165], [-3.082, 6.186, -8.161], [-0.012, 9.236, -8.145], [-3.079, 10.782, -7.099], [-0.003, 1.547, -7.092], [-0.001, 4.607, -7.09], [-3.08, 4.633, -7.079], [-0.001, 7.689, -7.074], [-3.077, 7.711, -7.073], [1.541, 4.616, -5.997], [-4.622, 4.626, -5.992], [-1.539, 4.617, -5.99], [-1.538, 1.539, -5.989], [-4.622, 7.702, -5.991], [-1.538, 7.697, -5.982], [-1.54, 3.078, -4.901], [-1.539, 6.156, -4.899], [-1.54, 9.241, -4.901], [-4.62, 6.163, -4.902], [1.539, 3.081, -4.902], [1.54, 6.156, -4.904], [3.079, 6.157, -3.81], [0.0, 3.079, -3.81], [0.0, 6.157, -3.81], [0.0, 9.236, -3.81], [-3.079, 6.157, -3.81], [-3.079, 9.236, -3.81], [0.0, 1.539, -2.721], [0.0, 4.618, -2.721], [0.0, 7.696, -2.721], [-3.079, 4.618, -2.721], [-3.079, 7.696, -2.721], [-3.079, 10.775, -2.721], [-1.539, 10.775, -1.633], [-4.618, 7.696, -1.633], [1.539, 4.618, -1.633], [1.539, 7.696, -1.633], [-1.539, 4.618, -1.633], [-1.539, 7.696, -1.633], [-4.618, 6.157, -0.544], [1.539, 3.079, -0.544], [1.539, 6.157, -0.544], [-1.539, 3.079, -0.544], [-1.539, 6.157, -0.544], [-1.539, 9.236, -0.544], [0.0, 9.236, 0.544], [-3.079, 6.157, 0.544], [-3.079, 9.236, 0.544], [3.079, 6.157, 0.544], [0.0, 3.079, 0.544], [0.0, 6.157, 0.544], [-3.079, 4.618, 1.633], [-3.079, 7.696, 1.633], [-3.079, 10.775, 1.633], [0.0, 1.539, 1.633], [0.0, 4.618, 1.633], [0.0, 7.696, 1.633], [1.539, 7.696, 2.721], [-1.539, 4.618, 2.721], [-1.539, 7.696, 2.721], [-1.539, 10.775, 2.721], [-4.618, 7.696, 2.721], [1.539, 4.618, 2.721], [-1.539, 3.079, 3.81], [-1.539, 6.157, 3.81], [-1.539, 9.236, 3.81], [-4.618, 6.157, 3.81], [1.539, 3.079, 3.81], [1.539, 6.157, 3.81], [3.079, 6.146, 4.897], [0.0, 3.084, 4.897], [0.001, 6.148, 4.897], [0.001, 9.242, 4.897], [-3.078, 6.147, 4.897], [-3.079, 9.243, 4.897], [0.001, 1.535, 5.973], [-3.083, 7.696, 5.973], [0.0, 7.695, 5.976], [-3.076, 4.615, 6.011], [-0.001, 4.616, 6.01], [-3.079, 10.772, 6.014], [-1.545, 7.687, 7.042], [-1.533, 1.543, 7.047], [-4.621, 7.69, 7.053], [1.535, 4.611, 7.11], [-4.613, 4.619, 7.11], [-1.538, 4.614, 7.114], [-1.551, 6.16, 8.17], [1.523, 3.073, 8.173], [-1.529, 9.233, 8.173], [-4.609, 6.151, 8.18], [1.538, 6.152, 8.179], [-1.533, 3.071, 8.178], [-3.08, 8.86, 9.134], [0.003, 0.364, 9.174], [-0.004, 6.518, 9.169], [0.006, 8.878, 9.195], [-3.079, 6.483, 9.256], [-0.004, 2.726, 9.254], [-0.37, 5.738, 11.586], [-3.103, 6.122, 11.637], [-0.024, 3.033, 11.641], [-3.437, 8.981, 11.669], [-2.744, 3.462, 11.683], [-5.795, 6.45, 11.785], [-1.336, 7.922, 13.039], [1.704, 4.865, 13.144], [-3.089, 6.212, 14.453], [-0.049, 3.099, 14.456], [-2.84, 3.41, 14.681], [-5.918, 6.474, 14.748], [0.553, 6.815, 14.792], [-2.482, 9.896, 14.835], [-4.204, 8.175, 16.089], [-1.15, 5.089, 16.113], [-2.837, 3.377, 17.417], [-5.891, 6.511, 17.478], [-2.572, 9.876, 17.576], [0.568, 6.778, 17.523], [-2.242, 7.078, 17.807], [0.775, 3.939, 17.81], [-0.894, 2.225, 19.279], [-3.914, 5.336, 19.12], [-2.752, 9.961, 20.274], [0.485, 6.573, 20.225]]}, "structure_relaxed_in_r2scan": {"lattice_angstrom": [[3.079, 6.157, 0.0], [-6.157, 6.157, 0.0], [-0.619, 4.027, 34.725]], "species": ["Sb", "Pd", "Pd", "Sb", "Pd", "Pd", "Sb", "Pd", "Pd", "Si", "Si", "Si", "Si", "Si", "Si", "C", "C", "C", "C", "C", "C", "Si", "Si", "Si", "Si", "Si", "Si", "C", "C", "C", "C", "C", "C", "Si", "Si", "Si", "Si", "Si", "Si", "C", "C", "C", "C", "C", "C", "Si", "Si", "Si", "Si", "Si", "Si", "C", "C", "C", "C", "C", "C", "Si", "Si", "Si", "Si", "Si", "Si", "C", "C", "C", "C", "C", "C", "Si", "Si", "Si", "Si", "Si", "Si", "C", "C", "C", "C", "C", "C", "Si", "Si", "Si", "Si", "Si", "Si", "C", "C", "C", "C", "C", "C", "Si", "Si", "Si", "Si", "Si", "Si", "C", "C", "C", "C", "C", "C", "Si", "Si", "Si", "Si", "Si", "Si", "C", "C", "C", "C", "C", "C", "Si", "Si", "Si", "Si", "Si", "Si", "Sb", "Pd", "Pd", "Sb", "Sb", "Sb", "Pd", "Pd", "Sb", "Sb", "Pd", "Pd", "Sb", "Sb", "Pd", "Pd", "Sb", "Sb", "Pd", "Pd", "Sb", "Sb", "Pd", "Pd", "Sb", "Sb"], "cartesian_positions_angstrom": [[1.599, 6.264, -13.929], [-4.724, 6.075, -14.18], [-1.592, 3.079, -14.23], [-1.347, 9.269, -13.845], [-3.008, 4.744, -12.167], [-2.977, 7.692, -12.232], [-0.157, 4.297, -12.265], [-2.938, 10.819, -12.124], [-0.082, 1.593, -12.123], [-4.57, 7.7, -10.419], [-1.363, 7.702, -10.412], [1.312, 7.702, -10.389], [-4.554, 4.63, -10.32], [1.759, 4.616, -10.313], [-1.79, 4.627, -10.21], [-4.605, 9.226, -9.277], [1.519, 6.156, -9.268], [-1.52, 9.227, -9.251], [-4.609, 6.193, -9.258], [-1.528, 6.178, -9.238], [-1.564, 3.066, -9.236], [0.002, 3.076, -8.19], [0.001, 0.022, -8.186], [-3.062, 9.229, -8.18], [0.002, 6.137, -8.159], [-3.081, 6.187, -8.16], [-0.014, 9.23, -8.138], [-3.076, 10.782, -7.095], [-0.002, 1.546, -7.085], [0.001, 4.604, -7.078], [-3.081, 4.631, -7.073], [0.001, 7.684, -7.067], [-3.076, 7.709, -7.067], [1.544, 4.616, -5.996], [-4.621, 4.626, -5.992], [-1.539, 4.617, -5.988], [-1.538, 1.539, -5.988], [-4.621, 7.702, -5.991], [-1.537, 7.696, -5.982], [-1.54, 3.078, -4.897], [-1.539, 6.156, -4.895], [-1.539, 9.24, -4.898], [-4.62, 6.162, -4.898], [1.54, 3.08, -4.898], [1.542, 6.155, -4.9], [3.079, 6.157, -3.81], [0.0, 3.079, -3.81], [0.0, 6.157, -3.81], [0.0, 9.236, -3.81], [-3.079, 6.157, -3.81], [-3.079, 9.236, -3.81], [0.0, 1.539, -2.721], [0.0, 4.618, -2.721], [0.0, 7.696, -2.721], [-3.079, 4.618, -2.721], [-3.079, 7.696, -2.721], [-3.079, 10.775, -2.721], [-1.539, 10.775, -1.633], [-4.618, 7.696, -1.633], [1.539, 4.618, -1.633], [1.539, 7.696, -1.633], [-1.539, 4.618, -1.633], [-1.539, 7.696, -1.633], [-4.618, 6.157, -0.544], [1.539, 3.079, -0.544], [1.539, 6.157, -0.544], [-1.539, 3.079, -0.544], [-1.539, 6.157, -0.544], [-1.539, 9.236, -0.544], [0.0, 9.236, 0.544], [-3.079, 6.157, 0.544], [-3.079, 9.236, 0.544], [3.079, 6.157, 0.544], [0.0, 3.079, 0.544], [0.0, 6.157, 0.544], [-3.079, 4.618, 1.633], [-3.079, 7.696, 1.633], [-3.079, 10.775, 1.633], [0.0, 1.539, 1.633], [0.0, 4.618, 1.633], [0.0, 7.696, 1.633], [1.539, 7.696, 2.721], [-1.539, 4.618, 2.721], [-1.539, 7.696, 2.721], [-1.539, 10.775, 2.721], [-4.618, 7.696, 2.721], [1.539, 4.618, 2.721], [-1.539, 3.079, 3.81], [-1.539, 6.157, 3.81], [-1.539, 9.236, 3.81], [-4.618, 6.157, 3.81], [1.539, 3.079, 3.81], [1.539, 6.157, 3.81], [3.078, 6.149, 4.899], [0.0, 3.09, 4.9], [-0.0, 6.15, 4.899], [0.0, 9.247, 4.899], [-3.079, 6.149, 4.899], [-3.079, 9.247, 4.899], [0.0, 1.539, 5.969], [-3.082, 7.7, 5.97], [0.001, 7.699, 5.973], [-3.077, 4.619, 6.006], [-0.002, 4.622, 6.006], [-3.079, 10.777, 6.009], [-1.545, 7.694, 7.042], [-1.532, 1.55, 7.048], [-4.622, 7.698, 7.053], [1.535, 4.619, 7.109], [-4.614, 4.627, 7.11], [-1.54, 4.622, 7.115], [-1.551, 6.166, 8.163], [1.522, 3.085, 8.16], [-1.532, 9.241, 8.167], [-4.607, 6.159, 8.167], [1.539, 6.16, 8.17], [-1.534, 3.08, 8.169], [-3.09, 8.879, 9.132], [0.013, 0.369, 9.165], [-0.009, 6.517, 9.164], [0.011, 8.891, 9.188], [-3.082, 6.487, 9.256], [-0.005, 2.751, 9.258], [-0.402, 5.731, 11.583], [-3.128, 6.139, 11.652], [-0.077, 3.034, 11.663], [-3.455, 8.981, 11.67], [-2.76, 3.469, 11.684], [-5.812, 6.442, 11.763], [-1.348, 7.895, 13.075], [1.702, 4.846, 13.129], [-3.15, 6.194, 14.446], [-0.074, 3.087, 14.448], [-2.837, 3.385, 14.646], [-5.921, 6.466, 14.754], [0.59, 6.774, 14.824], [-2.465, 9.882, 14.876], [-4.181, 8.156, 16.097], [-1.162, 5.1, 16.084], [-2.827, 3.353, 17.4], [-5.875, 6.482, 17.474], [-2.578, 9.87, 17.606], [0.591, 6.748, 17.527], [-2.208, 7.08, 17.778], [0.78, 3.928, 17.816], [-0.887, 2.176, 19.26], [-3.859, 5.3, 19.065], [-2.73, 9.984, 20.313], [0.536, 6.502, 20.24]]}}], "notes_on_the_results": {"notes": ["the search could add or remove atoms at the chemical potentials given, as if from a reservoir, and the interface energy includes what that gained; had the two crystals been their only source, with pure elements left over, the same cells would give 1.84 J/m², or less if those elements reacted in turn"]}, "run_times": ["structure search with the learned potential PET-MAD (149 atoms): 528 s on 16 vCPUs (Intel Xeon).", "r²SCAN relaxation in our DFT code (149 atoms): 85 s on 16 vCPUs (AMD EPYC).", "r²SCAN single point in our DFT code (149 atoms): 345 s on 16 vCPUs (AMD EPYC)."]}